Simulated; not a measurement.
{"formula": "SrAg2MnS4", "space_group": "I-42m", "property": "band gap", "method": {"name": "HSE06, without phonons or spin–orbit coupling", "program": "dft", "known_error": "In our tests HSE06 left no gap in two magnets that are measured to have one of about 1 eV or more."}, "notes": ["The calculation keeps the crystal's symmetry, so it could miss a gap that needs orbitals or charges to order, or atoms to pair.", "The remaining notes are on the crystal's structure and ground state.", "Without a U, r²SCAN can turn an insulating sulfide or selenide with moments into a metal, as r²SCAN did GaV₄S₈ in our tests, though most such metals had no gap in HSE06 either.", "r²SCAN can give a metal moments that are too large, or that the real one lacks, and can choose the wrong order."], "values": {"band_gap_eV": 0.0}, "structure": {"cell": {"a": 6.801, "c": 7.513}, "sites": [["Ag", "4d", 0, 0.5, 0.25], ["Sr", "2a", 0, 0, 0], ["Mn", "2b", 0, 0, 0.5], ["S", "8i", 0.1992, 0.1992, 0.3338]], "relaxed_in": "r²SCAN", "starting_structure": "a calculated one from the Alexandria database"}, "ground_state": {"method": "r²SCAN", "program": "dft", "energy_above_hull_meV_per_atom": 80, "band_gap_eV": 0.0, "magnetic_order": "ferromagnetic"}, "notes_on_the_results": {"notes": ["Neither spin has a gap at the Fermi level in HSE06.", "The remaining notes are on the crystal's structure and ground state.", "The crystal's relaxation began in space group I222 with 8 atoms in the primitive cell, and ended within 0.03 Å of the higher symmetry of space group I-42m."]}, "run_times": {"this_property": ["HSE06 single point with band energies, 2 runs (8 atoms, 96 k-points, bands at 6 k-points, spin-polarised): 55 to 64 s each on 16 vCPUs (AMD EPYC).", "PBEsol+U single point, 2 runs (8 atoms, 16 k-points, spin-polarised): 6 to 7 s each on 4 vCPUs (AMD EPYC).", "PBEsol+U search for the lowest filling of the orbitals (8 atoms, 16 k-points, spin-polarised, light settings): 5 s on 4 vCPUs (AMD EPYC).", "Together these used 33 vCPU-minutes."]}}